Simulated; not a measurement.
{"formula": "Na2MgGeO4", "space_group": "Pc", "property": "elastic stiffness", "method": {"name": "r²SCAN, from the stresses under strains of about 1% with the atoms relaxed, at 0 K", "program": "dft", "known_error": "In our tests of r²SCAN on semiconductors and insulators without moments, the bulk modulus was typically 6% from the measured one (167 crystals), and the shear modulus 4%, mostly too high (57)."}, "notes": ["The constants are the independent ones, in Voigt's notation, with x along a and y in the plane of a and b.", "The first three moduli are a polycrystal's, as Hill's means of Reuss's and Voigt's bounds, and they give the sound speeds and the Debye temperature. The hydrostatic bulk modulus is a single crystal's, in the limit of zero pressure. The minimum conductivity is Cahill's estimate of what vibrations alone would carry in the same solid fully disordered, at high temperature, and isn't the crystal's.", "An elastically stable crystal can still have unstable vibrations.", "The remaining notes are on the crystal's structure and ground state.", "The gap in r²SCAN is typically 20 to 30% too narrow, by our tests."], "values": {"bulk_modulus_GPa": 74.5, "shear_modulus_GPa": 32.8, "young_modulus_GPa": 85.8, "poisson_ratio": 0.31, "elastically_stable": true, "elastic_constants_GPa": {"C11": 108, "C12": 37.7, "C13": 59.7, "C22": 114, "C23": 72.7, "C33": 120, "C44": 44.2, "C55": 44.9, "C66": 26.2, "C15": 0.1, "C25": -1.0, "C35": 0.2, "C46": -0.2}, "density_g_per_cm3": 3.22, "hydrostatic_bulk_modulus_GPa": 73.2, "bulk_modulus_bounds_GPa": [73.2, 75.8], "shear_modulus_bounds_GPa": [31.0, 34.5], "universal_anisotropy_index": 0.6, "bulk_over_shear_modulus": 2.27, "young_moduli_along_x_y_z_GPa": [78.4, 70.0, 60.6], "linear_compressibilities_along_x_y_z_per_TPa": [6.31, 5.5, 1.86], "longitudinal_sound_speed_km_per_s": 6.06, "transverse_sound_speed_km_per_s": 3.19, "mean_sound_speed_km_per_s": 3.57, "debye_temperature_K": 448, "minimum_lattice_thermal_conductivity_W_per_m_K": 1.2}, "structure": {"cell": {"a": 5.33, "b": 5.625, "c": 8.89, "beta": 126.78}, "sites": [["Na", "2a", 0, 0.1731, 0], ["Na", "2a", 0.2534, 0.3204, 0.7554], ["Mg", "2a", 0.7367, 0.3165, 0.2499], ["Ge", "2a", 0.4853, 0.1833, 0.5027], ["O", "2a", 0.1305, 0.2072, 0.4749], ["O", "2a", 0.4243, 0.2938, 0.2982], ["O", "2a", 0.5942, 0.1187, 0.031], ["O", "2a", 0.7715, 0.3477, 0.704]], "relaxed_in": "r²SCAN", "starting_structure": "a calculated one from the Materials Cloud three-dimensional crystals database, as copied in the data set Massive Atomic Diversity"}, "ground_state": {"method": "r²SCAN", "program": "dft", "energy_above_hull_meV_per_atom": 0, "magnetic_order": "none"}, "run_times": {"this_property": ["r²SCAN relaxation in a fixed cell for the elastic constants, 8 runs (16 atoms, 96 k-points): from 24 s (5 steps) to 2.7 min (4 steps) on 4 vCPUs, summing to 8.3 min.", "r²SCAN relaxation in a fixed cell for the elastic constants (16 atoms, 96 k-points, 4 steps): 58 s on 16 vCPUs (Intel Xeon).", "Together these used 49 vCPU-minutes."]}}